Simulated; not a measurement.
{"formula": "Bi2Te3", "space_group": "R-3m", "property": "an insulator's gap, onset of absorption and refractive index, with and without spin–orbit coupling", "method": {"name": "an absorption spectrum with spin–orbit coupling, starting from the crystal as relaxed in r²SCAN+rVV10", "program": "dft", "settings": {"gap": "HSE06", "wavelength": 589, "thickness": 500}, "run_in": "r²SCAN with spin–orbit coupling", "in_general": "Direct transitions are summed as independent particles on r²SCAN's bands, with spin–orbit coupling and without it. Both spectra get the shift that would give the plain one the chosen gap. Excitons, local fields and phonons are left out. With HSE06's gap, it missed various papers' measurements by 0.4 eV on average, mostly too low, for 15 gaps of Tl, Pb and Bi compounds, and by +4% for eight indices. The DFT code gives the band edges and the shifted dielectric function. By standard formulas, our own scripts work out the absorption, the indices and a film's limiting efficiency under the ASTM G173 spectrum, from NREL."}, "notes": ["Optical spectrum by independent particles, in the DFT code with r²SCAN and spin–orbit coupling, on the structure that r²SCAN+rVV10 relaxed, without excitons, local fields or phonons. Each transition is smeared by 0.1 eV, which limits how well an onset is placed.", "Local fields would lower the index and the absorption most for light polarised perpendicular to its layers."], "structure": {"cell": {"a": 4.393, "c": 31.47}, "sites": [["Bi", "6c", 0, 0, 0.3982], ["Te", "3a", 0, 0, 0], ["Te", "6c", 0, 0, 0.2141]], "relaxed_in": "r²SCAN+rVV10", "starting_structure": "a measured one from the Crystallography Open Database"}, "values": {"band_gap_with_spin–orbit_coupling_in_eV": null, "excess_of_the_least_direct_gap_over_the_band_gap_with_spin–orbit_coupling_in_eV": null, "photon_energy_at_which_absorption_reaches_1_per_μm_with_spin–orbit_coupling_in_eV": null, "height_of_the_onset_of_absorption_above_the_band_gap_with_spin–orbit_coupling_in_eV": null, "spread_of_the_onset_of_absorption_between_polarisations_with_spin–orbit_coupling_in_eV": null, "absorption_coefficient_at_589_nm_with_spin–orbit_coupling_in_per_μm": null, "limiting_solar_efficiency_of_a_film_500_nm_thick_with_spin–orbit_coupling_in_%": null, "refractive_index_at_589_nm_with_spin–orbit_coupling": null, "refractive_index_at_589_nm_if_that_lies_below_the_direct_gap_with_spin–orbit_coupling": null, "long-wave_refractive_index_by_independent_particles_with_spin–orbit_coupling": null, "electronic_permittivity_by_independent_particles_with_spin–orbit_coupling": null, "birefringence_at_589_nm_with_spin–orbit_coupling": null, "birefringence_at_589_nm_if_that_lies_below_the_direct_gap_with_spin–orbit_coupling": null, "long-wave_birefringence_by_independent_particles_with_spin–orbit_coupling": null, "Abbe_number_with_spin–orbit_coupling": null}, "notes_on_the_results": {"notes": ["The coupling has inverted r²SCAN's bands, as their symmetry shows, so the gap has closed and opened again. A shift would move such a gap the wrong way. So the spectrum isn't moved to the chosen gap. r²SCAN's least direct gap is 0.18 eV with the coupling and 0.72 without, and its band gap 0.07 and 0.72.", "Averaged over polarisations, absorption reaches 1 per μm (10⁴ cm⁻¹) at 0.18 eV, which is 0.10 eV above the band gap of 0.07 eV, and 10 per μm at 0.75 eV. At 589 nm (2.10 eV) it is 85 per μm.", "The polarisations' onsets lie close together: their spread, from where one reaches 1 per μm to where all do, is 0.04 eV.", "Up to 7 eV, the mean ε₂ has a peak of 46 at 1.6 eV.", "With the ions held, the mean permittivity is 50.95 in the static limit, for a long-wave index of 7.14 and a birefringence of 1.599. At 589 nm the mean refractive index is 3.43 (3.38 across c and 3.55 along c), with a birefringence of 0.168. That photon's energy lies above the direct gap, so the index there is the real part of a complex one, and can change fast with the wavelength. The mean index doesn't rise from 656 nm to 486, where it is 4.29 and 3.06, so it has no Abbe number.", "Sunlight (AM1.5G) offers 69.0 mA/cm² above the band gap of 0.07 eV, of which a film 500 nm thick on a mirror, with no reflection at its front, absorbs 68.9 by direct transitions. With only the radiative loss of a perfect absorber with that gap, the film's efficiency would be 0.1%.", "Without the coupling, by the same functional and shift, absorption would reach 1 per μm at 0.93 eV, which is 0.21 eV above its band gap of 0.72 eV; at 589 nm the absorption would be 102 per μm and the index 6.52; the film's efficiency would be 20.7%.", "These values don't count as results."]}, "run_times": {"this_calculation": ["r²SCAN single point, 2 runs (5 atoms): 3 s (64 k-points) and 7 s (338 k-points) on 4 vCPUs (Intel Xeon).", "r²SCAN single point with band energies, 2 runs (5 atoms, 144 k-points): 5 s (bands at 23 k-points) and 9 s (bands at 94 k-points) on 4 vCPUs (Intel Xeon).", "HSE06 single point with band energies (5 atoms, 100 k-points, bands at 6 k-points): 92 s on 16 vCPUs (Intel Xeon).", "r²SCAN+SOC single point with band energies (5 atoms, 100 k-points, with a search for the band edges over many further k-points): 62 s on 16 vCPUs (Intel Xeon).", "r²SCAN+SOC ground state and band symmetries (5 atoms, 6×6×6 k-mesh): 51 s on 16 vCPUs (Intel Xeon).", "r²SCAN+SOC single point with independent-particle optics (5 atoms, 144 k-points, 9,216-point k-mesh for the optics, 62 empty bands): 17 min on 16 vCPUs (AMD EPYC).", "r²SCAN single point with independent-particle optics (5 atoms, 144 k-points, 9,216-point k-mesh for the optics, 31 empty bands): 1.7 min on 16 vCPUs (AMD EPYC).", "r²SCAN single point with independent-particle optics (5 atoms, 242 k-points, 31 empty bands): 2.9 min on 4 vCPUs (Intel Xeon).", "Together these used 6.0 vCPU-hours."]}}